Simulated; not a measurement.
{"subject": "Segregation of Cu in place of Si to the coincidence interface of Si-terminated CoSi2(111) with Ru(0001)", "series": ["Guests in place of Si at the coincidence interface of Si-terminated CoSi2(111) with Ru(0001), in which the guest changes", "Cu in place of Si at the interfaces of CoSi2 (fluorite), in which the other material or the faces that meet changes"], "method": "Plane-wave PAW r²SCAN, at a cutoff of 510 eV, with no spin–orbit coupling, zero-point energy or entropy. The periodic cell has 157 sites and one guest for every 0.86 nm² of the interface, 9.9 Å from its images. Its size is fixed, and its second interface, whose atoms are held, is 15.3 Å away across the CoSi2. The learned potential PET-MAD proposed forms at the interface from 48 starts. r²SCAN relaxed 6 of those forms, mostly the likeliest to be lowest. The perfect crystal, in a cell of 96 sites, was searched likewise. Throughout, the perfect crystal included, the guest replaces one Si atom. It may prefer another sort of site, which isn't compared here. A guest beside a vacancy wasn't tried, and a large one may lie lower there. Nor was it tried on the sites of the Ru or inside that, where it may lie lower. Relaxations ran to 0.015 eV/Å, looser than the program's default, on 4 k-points with a Gaussian smearing of 0.25 eV. Each energy is a single point on 27 k-points, at a smearing of 0.15 eV, with a search for lower electronic states, extrapolated to no smearing. In those the program solves a few k-points and interpolates to the rest, which isn't its default, and the search's trials take a coarser mesh. The other cells' meshes are about as dense. The other methods are such single points on r²SCAN's lowest structures, scaled to their own volume of CoSi2: PBEsol (390 eV, lengths × 0.9993) and RPBE (390 eV, lengths × 1.0144). Neighbours are an element's atoms up to 1.25 times as far as its nearest. A segregation energy is a form's energy less that of the guest's lowest form in the perfect crystal, so a negative one means that the interface binds it. Whether the guest would dissolve or precipitate isn't tested.", "known_errors": "In our tests on 6 cases at interfaces, twice the area moved the lowest segregation energy by 0.04 eV on average (8% of the mean size, and at most 0.11 eV), and the change in the work of separation by 0.07 eV on average (8% of the mean size, and at most 0.18 eV). Harder searches on other potentials found a form over 0.05 eV lower, in the bulk or at the interface, in none of 20 random cases, and on the faces in 4 of 20. None of those tests had a compound wire or SiO2. ", "lab_check": "Too few measurements could be compared to pass or fail our segregation energies at interfaces. Against the only one, a loosely measured enthalpy at Al's interface with Al₂O₃, r²SCAN bound the guest too weakly, by 57% of the measured size.", "clean_interface": {"method": "r²SCAN", "surface_cells_of_wire_and_partner": [7, 13], "angle_between_their_shortest_lattice_vectors_deg": 5.2, "wire_strain_percent": 0, "partner_principal_strains_percent": [2.0, 2.0], "wire_thickness_A": 15.3, "partner_thickness_A": 8.5, "wire_atoms_in_a_full_layer": 21, "wire_atoms_added_at_the_interface": 0, "wires_outer_layers": [{"atoms": 21, "spacing_from_the_partners_first_layer_A": 2.6}], "pairs_across_the_interface": {"Co-Ru": {"shortest_A": 2.7, "within_3.26_A": {"pairs_per_nm2": 17.5, "mean_A": 2.77}}, "Si-Ru": {"shortest_A": 2.28, "within_3.08_A": {"pairs_per_nm2": 29.2, "mean_A": 2.61}}}, "a_layer_of_the_wire": "It has 3 planes, over which its values are means. The outermost plane is 1.89 Å from the partner's first layer.", "work_of_separation_J_m2": 3.85, "work_of_parting_one_layer_within_the_wire_J_m2": 3.13, "found_by": "learned potentials' searches over translations and the number of the wire's formula units, with the lowest forms relaxed in r²SCAN. The orientation and termination were chosen, and the interface was kept sharp."}, "in_the_perfect_crystal": [{"form": "in place of Si", "r²SCAN": {"site_without_the_guest": {"neighbours": "4 Co at a mean 2.30 Å and 6 Si at a mean 2.66 Å", "Voronoi_volume_A3": 13.5}, "guest_to_neighbours_A": {"Co": [2.33, 2.33, 2.33, 2.33], "Si": [2.67, 2.67, 2.67, 2.67, 2.67, 2.67]}, "guest_Voronoi_volume_A3": 13.8, "largest_move_of_the_host_A": 0.03, "guest_Bader_charge_e": 0.09}}], "at_the_interface": [{"form": "in place of Si, 2.4 Å from the plane", "such_places_per_nm2": 1.17, "r²SCAN": {"site_without_the_guest": {"neighbours": "4 Co at a mean 2.30 Å, 6 Si at a mean 2.69 Å and 1 Ru at a mean 2.79 Å", "Voronoi_volume_A3": 13.0}, "guest_to_neighbours_A": {"Co": [2.38, 2.42, 2.42, 2.42], "Si": [2.58, 2.58, 2.58, 2.66, 2.66, 2.67], "Ru": [2.69]}, "guest_Voronoi_volume_A3": 13.0, "largest_move_of_the_host_A": 0.13, "guest_Bader_charge_e": 0.06, "segregation_energy_eV": -0.49}}, {"form": "in place of Si, 2.5 Å from the plane", "such_places_per_nm2": 3.5, "r²SCAN": {"site_without_the_guest": {"neighbours": "4 Co at a mean 2.32 Å and 6 Si at a mean 2.60 Å", "Voronoi_volume_A3": 13.0}, "guest_to_neighbours_A": {"Co": [2.35, 2.35, 2.36, 2.46], "Si": [2.37, 2.38, 2.43, 2.79, 2.8, 2.89]}, "guest_Voronoi_volume_A3": 13.1, "largest_move_of_the_host_A": 0.16, "guest_Bader_charge_e": -0.01, "segregation_energy_eV": -0.39}}, {"form": "in place of Si, 2.4 Å from the plane (the roomiest site)", "such_places_per_nm2": 3.5, "r²SCAN": {"site_without_the_guest": {"neighbours": "4 Co at a mean 2.34 Å and 6 Si at a mean 2.66 Å", "Voronoi_volume_A3": 13.6}, "guest_to_neighbours_A": {"Co": [2.44, 2.5, 2.5, 2.52], "Si": [2.49, 2.52, 2.53, 2.57, 2.59, 2.8]}, "guest_Voronoi_volume_A3": 13.7, "largest_move_of_the_host_A": 0.19, "guest_Bader_charge_e": 0.04, "segregation_energy_eV": -0.37}}, {"form": "in place of Si, 0.9 Å from the plane (the tightest site)", "such_places_per_nm2": 3.5, "r²SCAN": {"site_without_the_guest": {"neighbours": "3 Co at a mean 2.27 Å, 3 Ru at a mean 2.51 Å and 3 Si at a mean 2.64 Å", "Voronoi_volume_A3": 12.4}, "guest_to_neighbours_A": {"Co": [2.31, 2.33, 2.34], "Si": [2.39, 2.52, 2.55], "Ru": [2.47, 2.58, 2.64]}, "guest_Voronoi_volume_A3": 12.4, "largest_move_of_the_host_A": 0.19, "guest_Bader_charge_e": -0.11, "segregation_energy_eV": 0.11}}, {"form": "in place of Si, 1.0 Å from the plane", "such_places_per_nm2": 3.5, "r²SCAN": {"site_without_the_guest": {"neighbours": "3 Co at a mean 2.28 Å, 3 Ru at a mean 2.62 Å and 3 Si at a mean 2.63 Å", "Voronoi_volume_A3": 13.1}, "guest_off_that_site_A": 0.35, "guest_to_neighbours_A": {"Co": [2.28, 2.29, 2.38], "Ru": [2.39], "Si": [2.41, 2.44, 2.55]}, "guest_Voronoi_volume_A3": 13.3, "largest_move_of_the_host_A": 0.22, "guest_Bader_charge_e": -0.08, "segregation_energy_eV": 0.25}}, {"form": "in place of Si, 0.9 Å from the plane", "such_places_per_nm2": 1.17, "r²SCAN": {"site_without_the_guest": {"neighbours": "3 Co at a mean 2.29 Å, 3 Ru at a mean 2.46 Å and 3 Si at a mean 2.72 Å", "Voronoi_volume_A3": 13.1}, "guest_to_neighbours_A": {"Co": [2.32, 2.32, 2.32], "Ru": [2.52, 2.52, 2.52], "Si": [2.67, 2.68, 2.68]}, "guest_Voronoi_volume_A3": 13.5, "largest_move_of_the_host_A": 0.05, "guest_Bader_charge_e": 0.03, "segregation_energy_eV": 0.59}}], "lowest_form": {"segregation_energy_eV": {"r²SCAN": -0.49, "PBEsol": -0.43, "RPBE": -0.41}, "agreement": "The methods agree on the sign. In r²SCAN, PBEsol and RPBE the interface binds the guest. They span 0.08 eV, or 16% of the largest."}, "cohesion": {"method": "The cell is parted between its two materials by 13 Å of vacuum, with a dipole correction, and relaxed. The change in the work of separation is the guest's energy on the faces less that in its lowest form at the interface (Rice and Wang's measure), so a positive one strengthens it and a negative one embrittles it. This is ideal brittle parting, with no plasticity, and it matters only as far as the guest gathers there. r²SCAN relaxed 8 forms on the faces, all but one from the potential. The two materials stay joined at the cell's second interface.", "lab_check": "This sort missed its lab check, of the sign of a guest's effect on adhesion. With the guest in the lowest form that counted on either face, r²SCAN (in some cases r²SCAN+rVV10) had the right sign in 12 of 13 cases where it lowers a measured adhesion, and in 6 of 11 where it raises one (3 of 11 before we found values on oxides' faces unsound, and stopped counting them). With the guest kept on the wire's face those were 9 of 13 and 9 of 11. Most of the measurements are loose, and a bare face can be far more reactive than a real one.", "with_the_guest_on_the_face_of_the_wire": {"form": "0.5 Å beyond the outermost plane of the face of CoSi2, with one Si site left empty 1.9 Å away", "r²SCAN": {"site_without_the_guest": {"neighbours": "4 Co at a mean 2.30 Å and 6 Si at a mean 2.62 Å", "Voronoi_volume_A3": 13.2}, "guest_off_that_site_A": 1.92, "guest_to_neighbours_A": {"Si": [2.33, 2.33, 2.33], "Co": [2.43, 2.43, 2.43]}, "largest_move_of_the_host_A": 0.19, "guest_Bader_charge_e": -0.01, "change_in_work_function_eV": -0.21, "segregation_energy_eV": -0.65}, "change_in_work_of_separation_eV_per_guest": {"r²SCAN": -0.15, "PBEsol": 0.05, "RPBE": -0.12}, "at_this_coverage": {"r²SCAN": {"J_m2": -0.03, "percent_of_the_clean_work": -0.7}}, "agreement": "In r²SCAN and RPBE it lowers the work of separation of the interface. In PBEsol the value is within 0.05 eV of zero. They span 0.20 eV, or 133% of the largest."}, "with_the_guest_on_the_face_of_the_other_material": {"form": "1.9 Å beyond the outermost plane of the face of Ru, with one Si site left empty on the other face", "r²SCAN": {"site_without_the_guest": {"neighbours": "3 Co at a mean 2.27 Å and 3 Si at a mean 2.60 Å"}, "guest_to_neighbours_A": {"Ru": [2.49, 2.49, 2.49]}, "largest_move_of_the_host_A": 0.09, "guest_Bader_charge_e": 0.03, "change_in_work_function_eV": -0.26, "segregation_energy_eV": 0.36}, "change_in_work_of_separation_eV_per_guest": {"r²SCAN": 0.85, "PBEsol": 0.9, "RPBE": 0.53}, "at_this_coverage": {"r²SCAN": {"J_m2": 0.16, "percent_of_the_clean_work": 4.1}}, "agreement": "The methods agree on the sign. In r²SCAN, PBEsol and RPBE it raises the work of this parting, which isn't the easiest. They span 0.37 eV, or 41% of the largest."}, "notes_on_the_results": {"doubts": ["The clean CoSi2 parts more easily within itself, so this isn't where the joint would break, and its own atoms may also gain by staying on the other face."]}}, "structure": {"about": "The lowest form at the interface, relaxed in r²SCAN, in Å, from the guest outwards. The interface is normal to z.", "cell": [[9.396, 3.255, 0.0], [-7.517, 6.51, 0.0], [5.638, -1.085, 23.791]], "atoms": "Cu 0.00 0.00 0.00; Co 0.00 0.00 -2.38; Co -0.08 2.22 0.96; Co -1.89 -1.18 0.96; Co 1.97 -1.04 0.96; Si -0.02 2.12 -1.46; Si -1.83 -1.08 -1.46; Si 1.85 -1.04 -1.46; Si 0.10 -2.26 1.40; Si -2.01 1.05 1.40; Si 1.92 1.22 1.40; Ru 0.00 0.00 2.69; Si -3.72 -0.02 -0.14; Si 1.88 -3.21 -0.14; Si 1.84 3.23 -0.14; Si -1.91 -3.27 -0.02; Si -1.88 3.30 -0.02; Si 3.79 -0.02 -0.02; Si -0.03 -2.16 -3.12; Si -1.86 1.11 -3.12; Si 1.89 1.06 -3.12; Ru -2.73 -0.30 3.35; Ru 1.63 -2.21 3.35; Ru 1.11 2.51 3.35; Ru -1.51 2.27 3.38; Ru -1.20 -2.45 3.38; Ru 2.72 0.18 3.38; Co 0.05 -4.35 0.56; Co -3.79 2.14 0.56; Co 3.74 2.22 0.56; Co -1.92 -3.25 -2.30; Co -1.85 3.29 -2.30; Co -3.72 -0.02 -2.39; Co 1.89 -3.21 -2.39; Co 3.78 -0.04 -2.30; Co 1.84 3.24 -2.39; Si 0.23 4.33 1.43; Si 3.63 -2.36 1.43; Si -3.87 -1.96 1.43; Si 0.00 0.00 -4.64; Si -3.75 2.17 -1.67; Si 0.00 -4.34 -1.67; Si 3.76 2.17 -1.67; Si -3.77 -2.19 -3.13; Si 3.78 -2.17 -3.13; Si -0.01 4.36 -3.13; Ru -1.27 -0.88 5.44; Ru -0.12 1.54 5.44; Ru 1.40 -0.67 5.44; Ru 3.91 2.69 3.25; Ru -4.29 2.04 3.25; Ru 0.38 -4.73 3.25; Co 0.00 -2.16 -5.41; Co -1.87 1.08 -5.41; Co 1.88 1.08 -5.41; Co 5.64 -1.08 1.12; Si -5.64 1.08 1.43; Si 5.64 -1.08 -1.45; Si -1.88 3.26 -4.63; Si -1.88 -3.26 -4.63; Si 3.76 0.00 -4.63; Ru 4.44 -1.97 3.51; Si -3.75 -0.01 -4.68; Si 1.87 3.25 -4.68; Si 1.88 -3.25 -4.68; Ru -2.88 1.33 5.40; Ru 2.60 1.83 5.40; Ru 0.30 -3.16 5.41; Ru 5.47 0.40 3.51; Si -5.64 1.09 -3.13; Si -1.87 -1.08 -6.21; Si 0.00 2.17 -6.21; Si 1.88 -1.08 -6.21; Ru -4.08 -1.11 5.42; Ru 1.08 4.09 5.42; Ru 3.01 -2.98 5.42; Ru 4.13 -0.41 5.51; Co -0.01 4.34 -5.43; Co -3.75 -2.18 -5.43; Co 3.77 -2.16 -5.43; Si -3.75 2.17 -6.15; Ru 0.00 0.00 7.60; Ru -5.64 1.08 5.36; Co -5.63 1.08 -5.42; Si -1.86 1.06 -7.70; Si 0.02 -2.15 -7.70; Si 1.86 1.08 -7.70; Ru -1.13 -2.45 7.54; Ru -1.55 2.20 7.54; Ru 2.68 0.25 7.54; Ru 7.01 -1.68 3.51; Ru -2.75 -0.24 7.56; Ru 1.17 2.50 7.56; Ru 1.59 -2.26 7.56; Si -5.63 -1.09 -6.16; Ru 5.82 -2.74 5.51; Si 5.64 -1.08 -6.22; Co -0.03 2.14 -8.54; Co -1.83 -1.10 -8.54; Co 1.87 -1.04 -8.54; Ru 4.31 -2.05 7.45; Si -0.03 4.31 -7.73; Si -3.72 -2.19 -7.73; Si 3.76 -2.13 -7.73; Ru 6.98 -0.11 5.51; Ru 0.49 -4.76 7.52; Ru -4.36 1.96 7.52; Ru 3.88 2.80 7.52; Ru 5.47 0.55 7.45; Si 0.00 0.00 -9.39; Co -3.72 2.20 -8.44; Si -5.64 1.08 -7.70; Ru -1.36 -0.96 9.72; Ru -0.15 1.66 9.72; Ru 1.52 -0.70 9.72; Si -3.75 0.00 -9.15; Si -7.52 2.17 -6.15; Si -1.90 -3.24 -9.34; Si -1.85 3.27 -9.34; Si 3.76 -0.02 -9.34; Ru -2.89 1.40 9.61; Ru 0.24 -3.21 9.61; Ru 2.66 1.81 9.61; Co -5.63 -1.13 -8.44; Co 5.64 -1.09 -8.55; Ru 4.27 -0.48 9.46; Ru 7.14 -1.76 7.45; Ru 3.11 -2.98 9.57; Si -1.85 -1.07 -10.83; Si 0.00 2.14 -10.83; Si 1.86 -1.07 -10.83; Ru 5.27 2.06 9.57; Si -5.64 3.26 -9.15; Ru 5.80 -2.57 9.46; Si 0.00 0.00 11.52; Si -3.73 2.22 -10.68; Co -7.56 2.19 -8.44; Ru 6.85 -0.20 9.46; Ru -5.63 1.08 10.18; Si -7.51 0.00 -9.15; Co -3.79 0.05 -11.38; Si -3.54 -0.01 11.51; Si 1.77 3.07 11.51; Si 1.78 -3.07 11.51; Si 3.55 0.07 11.54; Si -5.60 -1.13 -10.68; Si 5.64 -1.09 -10.82; Co -1.80 3.32 -11.79; Co -1.97 -3.23 -11.79; Co 3.79 -0.10 -11.79; Ru 8.55 -2.33 9.57; Co -5.67 3.20 -11.38; Co 5.64 -1.09 11.84; Si -7.57 2.16 -10.68; Si 5.68 -3.48 11.54; Co -7.45 0.00 -11.38; Si 7.69 0.15 11.54"}, "run_times": ["relaxations with the learned potential PET-MAD, which propose the guest's sites, 3 runs (96 to 157 atoms): 56 to 325 s each on 16 vCPUs (AMD EPYC, Intel Xeon).", "r²SCAN relaxation, 11 runs (96 to 157 atoms): 70 to 1,947 s each on 8 vCPUs (AMD EPYC, AMD EPYC 9755, Intel Xeon).", "r²SCAN single point, with a search for lower electronic states, in the DFT code, 2 runs (96 atoms): 477 to 558 s each on 8 vCPUs (AMD EPYC).", "PBEsol stresses of the perfect crystal, for its lattice, in the DFT code (3 atoms): 6 s on 16 vCPUs (AMD EPYC).", "PBEsol single point, with a search for lower electronic states, in the DFT code, 2 runs (96 atoms): 176 to 271 s each on 8 vCPUs (AMD EPYC).", "RPBE stresses of the perfect crystal, for its lattice, in the DFT code (3 atoms): 6 s on 16 vCPUs (AMD EPYC).", "RPBE single point, with a search for lower electronic states, in the DFT code, 2 runs (96 atoms): 163 to 265 s each on 8 vCPUs (AMD EPYC).", "r²SCAN single point, with a search for lower electronic states, in the DFT code, 2 runs (157 atoms): 1,094 to 1,864 s each on 16 vCPUs (AMD EPYC).", "r²SCAN single point, with a search for lower electronic states, in the DFT code, 9 runs (157 atoms): 57 to 76 s each on one H100.", "PBEsol single point, with a search for lower electronic states, in the DFT code, 4 runs (157 atoms): 30 to 48 s each on one H100.", "PBEsol single point, with a search for lower electronic states, in the DFT code (157 atoms): 26 s on one H200.", "RPBE single point, with a search for lower electronic states, in the DFT code, 4 runs (157 atoms): 28 to 36 s each on one H100.", "RPBE single point, with a search for lower electronic states, in the DFT code (157 atoms): 28 s on one H200.", "r²SCAN relaxation (157 atoms): 15 s on one H200.", "r²SCAN relaxation, 9 runs (157 atoms): 14 to 29 s each on one H100.", "PBEsol single point, with a search for lower electronic states, in the DFT code (157 atoms): 888 s on 16 vCPUs (Intel Xeon).", "RPBE single point, with a search for lower electronic states, in the DFT code (157 atoms): 1,054 s on 16 vCPUs (Intel Xeon)."]}